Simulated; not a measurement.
{"material": "amorphous SiO₂/largely crystalline HfO₂ with an oxide layer of 75% Be and 25% Ga", "family": "dipole layers between amorphous silica and largely crystalline hafnia", "design": {"dopant": "Ga", "codopant": "Be", "share": 75}, "added_cations_1e14_per_cm2": {"Be": 5.44, "Ga": 1.81}, "method": "Learned potentials made this structure. NEP89 quenched the two films, and PET-MAD relaxed them, and then, with every mass set to 25 u, melted the middle of the stack at 5000 K, held it at 3200 K for 4.5 ps, cooled it to 1400 K in 9 ps and then to 100 K, and relaxed it. r²SCAN at 500 eV (PAW, Γ point, dipole correction) then relaxed it for up to 12 steps, towards 0.12 eV/Å. Atoms tagged 0 stayed where the potentials put them, and those tagged 2 moved as one body. The undoped stacks' and crystalline oxides' values were calculated beforehand in the DFT code, with the same PAW files. A threshold shift is the vacuum step of a blank, which is the same stack with a layer of HfO₂, less this stack's.", "check_against_measurements": "This method missed its check: for six elements, differences between mean shifts were 0.32 V off, where 0.25 was allowed and predicting no change gives 0.44. That supports a large change's direction, and not its size. The other quantities are unchecked. No measured shift was compared for Be. No measured shift was compared for Ga.", "limits": "There is no silicon channel, gate metal or fixed charge, and the layer was put at the interface by hand. The potentials have no explicit long-range electrostatics. PET-MAD's energies favour large dipoles more than r²SCAN's do, so it probably exaggerates differences between layers. The slab's free faces can set its gap. The melt's height is fixed by an assumed volume for each oxide, which the added thickness mostly repeats.", "note": "This is one small glass. Its step scatters from glass to glass by 0.6 to 1.2 V, depending on the layer, so only the mean of many is a prediction. A state's shares are as the DFT code divides it among the atoms, and another division would give other shares.", "zero_of_the_shifts": "The blank only adds HfO₂ to HfO₂, which should shift nothing, yet its vacuum step lies 0.26 ± 0.05 V from that of the stack with no layer, for an unknown cause. So the zero of these shifts is unsure by about that much, and those from the blank were mostly more negative than the measured ones.", "threshold_shift_of_all_cells_V": {"mean": 0.144, "standard_error": 0.078, "cells": 127, "mean_from_the_stack_with_no_layer": 0.412}, "r2SCAN": {"vacuum_step_hafnia_less_silica_eV": -2.165, "slab_gap_eV": 4.188, "highest_filled_state_shares": {"Si": 0.03, "O": 0.94, "Hf": 0.0, "Be": 0.02, "Ga": 0.0}, "lowest_empty_state_shares": {"Si": 0.0, "O": 0.4, "Hf": 0.6, "Be": 0.0, "Ga": 0.0}, "threshold_shift_V": 0.073, "largest_force_left_eV_per_angstrom": 0.118, "dopants": {"Be": {"effective_coordination_number": 3.16, "oxygen_bond_angstrom": 1.576, "share_of_its_oxygens_on_Si": 0.5, "share_of_its_oxygens_on_Hf": 0.5}, "Ga": {"effective_coordination_number": 3.81, "oxygen_bond_angstrom": 1.843, "share_of_its_oxygens_on_Si": 0.62, "share_of_its_oxygens_on_Hf": 0.5}}, "Si_O_Si_bridges": 39, "oxygens_on_one_Si": 19, "O_O_bonds": 0}, "structure_from_the_learned_potentials": {"cell_angstrom": [10.5, 10.5, 28.0], "elements": "Si O Si Si Si O O O O Si O O Si O O O O O Si O O Si O O Si Si O Si O Si O O O O Si O O Si O Si O O O Si Si O Si Si Si O Si O O O Si O O O O O O O O Si O O O O O Si O O O Hf Hf Hf Hf Hf Hf O Hf O Hf O O O O O Hf Hf O O O O Hf O O O Hf O O O O O Hf O O O O Hf Hf Hf Hf O O O O O O O O Hf O Hf O O O Hf O O O O Hf O O O O Hf O Hf O O Hf O Be O Be Be O Ga O Be Be O Ga O O O Be O O", "tags": "11110110001110111110001100100110001001000111100100111100011001000011011112122121111121212221122221111212121121221211221111211221112211222222122211111111111111111", "positions_angstrom": [[9.576, 8.821, 11.676], [7.835, 2.098, 12.327], [2.018, 9.528, 11.066], [2.198, 7.077, 9.671], [8.864, 7.868, 6.563], [8.618, 10.086, 12.072], [1.273, 5.798, 10.067], [5.533, 2.681, 6.9], [7.373, 4.471, 6.261], [2.384, 2.802, 9.116], [5.083, 8.148, 15.217], [9.47, 4.384, 10.504], [4.783, 4.124, 12.022], [10.433, 10.126, 8.791], [2.767, 9.969, 9.672], [8.924, 1.256, 10.061], [1.469, 9.172, 14.337], [3.447, 1.865, 9.88], [7.718, 7.539, 9.573], [9.747, 3.645, 5.612], [7.304, 3.575, 8.705], [9.928, 2.061, 5.992], [2.429, 0.202, 12.181], [8.997, 7.957, 10.469], [4.35, 5.27, 9.02], [6.373, 3.944, 7.411], [2.417, 7.945, 11.059], [0.784, 9.171, 7.779], [3.167, 4.187, 8.901], [2.098, 4.9, 13.421], [1.035, 4.408, 12.282], [6.188, 0.344, 5.882], [8.029, 0.079, 7.727], [1.421, 7.861, 8.465], [0.585, 4.472, 10.732], [2.064, 2.247, 7.653], [4.922, 0.519, 8.234], [7.231, 3.101, 13.475], [10.311, 8.581, 6.642], [8.949, 4.845, 6.393], [3.718, 6.763, 9.1], [9.061, 8.316, 15.328], [9.878, 7.85, 12.899], [8.458, 4.646, 9.255], [4.081, 0.421, 9.587], [1.906, 10.106, 7.096], [2.13, 1.106, 6.519], [9.018, 1.16, 11.717], [5.07, 1.144, 6.734], [5.334, 5.141, 7.752], [2.076, 7.734, 17.697], [3.578, 1.215, 16.715], [5.0, 10.495, 10.897], [7.565, 5.924, 9.663], [7.746, 10.481, 6.121], [3.649, 1.097, 5.936], [9.071, 6.394, 5.888], [4.945, 4.788, 10.52], [6.226, 4.181, 12.77], [9.815, 1.931, 7.621], [0.899, 1.515, 5.521], [6.51, 2.199, 14.649], [9.45, 4.824, 7.95], [9.256, 0.728, 8.56], [8.181, 7.773, 8.048], [7.981, 8.925, 5.682], [4.33, 2.58, 12.221], [10.439, 1.488, 12.394], [8.751, 1.072, 5.404], [5.592, 9.156, 14.068], [6.427, 8.356, 9.988], [1.102, 3.103, 10.011], [1.786, 8.988, 18.818], [7.072, 9.256, 22.167], [0.386, 7.624, 14.565], [8.822, 6.672, 21.068], [5.32, 1.42, 21.065], [3.57, 5.015, 18.391], [5.32, 6.67, 21.069], [5.336, 3.868, 18.676], [5.331, 7.687, 17.152], [1.885, 1.448, 14.466], [7.062, 5.003, 18.5], [8.972, 3.873, 18.79], [1.819, 0.051, 22.536], [0.705, 7.588, 16.801], [0.075, 5.263, 20.588], [1.734, 6.445, 18.911], [0.071, 9.259, 22.167], [1.82, 6.67, 21.072], [0.068, 0.013, 20.583], [6.738, 0.904, 16.82], [3.065, 9.068, 16.89], [3.569, 0.008, 20.581], [0.071, 4.006, 22.169], [7.072, 2.533, 20.777], [1.818, 2.857, 22.593], [5.295, 6.358, 18.901], [2.078, 2.8, 16.243], [9.57, 5.514, 16.595], [0.748, 0.493, 16.644], [8.822, 8.108, 22.594], [8.91, 1.183, 18.814], [5.32, 0.049, 22.538], [7.094, 10.259, 18.392], [0.072, 7.789, 20.777], [5.261, 1.228, 18.862], [8.84, 6.451, 18.941], [8.819, 0.049, 22.542], [3.518, 10.46, 18.471], [8.822, 1.421, 21.067], [3.571, 9.256, 22.166], [8.693, 7.541, 17.121], [1.821, 8.11, 22.596], [7.075, 8.764, 17.069], [3.383, 6.701, 17.224], [7.073, 0.006, 20.582], [3.57, 7.782, 20.78], [6.954, 6.34, 16.975], [3.843, 3.753, 16.702], [1.637, 4.016, 17.927], [5.457, 2.479, 17.145], [0.07, 2.541, 20.774], [2.708, 10.299, 15.249], [9.869, 2.646, 16.62], [7.072, 7.783, 20.778], [8.818, 5.299, 22.539], [10.495, 5.148, 18.429], [9.08, 9.171, 18.354], [7.184, 3.616, 16.96], [5.321, 2.857, 22.592], [3.567, 5.256, 20.586], [0.23, 10.322, 18.505], [1.856, 1.132, 18.983], [7.068, 5.257, 20.583], [3.57, 2.534, 20.778], [5.319, 5.298, 22.541], [3.57, 4.005, 22.169], [8.822, 2.857, 22.595], [1.818, 1.422, 21.064], [1.69, 6.349, 13.949], [5.321, 8.108, 22.592], [7.071, 4.005, 22.167], [1.821, 5.3, 22.548], [8.417, 9.646, 14.851], [3.607, 4.939, 12.821], [7.232, 0.907, 15.248], [1.255, 1.152, 13.006], [6.927, 9.94, 14.528], [4.21, 0.845, 12.407], [1.903, 3.99, 14.768], [9.992, 1.178, 15.973], [5.805, 9.044, 11.154], [8.854, 0.57, 15.242], [8.714, 4.002, 15.882], [8.438, 3.968, 14.147], [5.678, 8.622, 12.591], [5.183, 9.2, 18.538], [9.136, 2.524, 18.069], [4.404, 10.4, 14.038], [0.44, 9.545, 11.186]]}, "structure_after_r2SCAN": {"cell_angstrom": [10.5, 10.5, 28.0], "elements": "Si O Si Si Si O O O O Si O O Si O O O O O Si O O Si O O Si Si O Si O Si O O O O Si O O Si O Si O O O Si Si O Si Si Si O Si O O O Si O O O O O O O O Si O O O O O Si O O O Hf Hf Hf Hf Hf Hf O Hf O Hf O O O O O Hf Hf O O O O Hf O O O Hf O O O O O Hf O O O O Hf Hf Hf Hf O O O O O O O O Hf O Hf O O O Hf O O O O Hf O O O O Hf O Hf O O Hf O Be O Be Be O Ga O Be Be O Ga O O O Be O O", "tags": "11110110001110111110001100100110001001000111100100111100011001000011011112122121111121212221122221111212121121221211221111211221112211222222122211111111111111111", "positions_angstrom": [[9.586, 8.812, 11.709], [7.844, 2.131, 12.293], [1.998, 9.533, 11.007], [2.205, 7.076, 9.656], [8.864, 7.868, 6.563], [8.862, 10.147, 12.437], [1.252, 5.817, 10.046], [5.533, 2.681, 6.9], [7.373, 4.471, 6.261], [2.384, 2.802, 9.116], [5.306, 8.316, 14.974], [9.47, 4.366, 10.5], [4.873, 4.197, 11.953], [10.433, 10.126, 8.791], [2.707, 9.97, 9.594], [8.86, 1.128, 10.098], [1.528, 9.234, 14.258], [3.422, 1.844, 9.894], [7.616, 7.577, 9.534], [9.747, 3.645, 5.612], [7.304, 3.575, 8.705], [9.928, 2.061, 5.992], [2.435, 0.247, 12.065], [8.716, 8.263, 10.51], [4.35, 5.27, 9.02], [6.373, 3.944, 7.411], [2.437, 7.968, 11.033], [0.784, 9.171, 7.779], [3.167, 4.187, 8.901], [2.168, 4.988, 13.349], [1.078, 4.457, 12.255], [6.188, 0.344, 5.882], [8.029, 0.079, 7.727], [1.421, 7.861, 8.465], [0.584, 4.486, 10.719], [2.064, 2.247, 7.653], [4.922, 0.519, 8.234], [7.327, 3.289, 13.339], [10.311, 8.581, 6.642], [8.949, 4.845, 6.393], [3.718, 6.763, 9.1], [9.245, 8.787, 15.009], [9.959, 7.667, 12.741], [8.459, 4.658, 9.254], [4.029, 0.4, 9.528], [1.906, 10.106, 7.096], [2.13, 1.106, 6.519], [9.067, 1.218, 11.731], [5.07, 1.144, 6.734], [5.334, 5.141, 7.752], [2.308, 8.114, 17.447], [3.703, 1.452, 16.383], [4.962, 10.459, 10.802], [7.625, 5.961, 9.708], [7.746, 10.481, 6.121], [3.649, 1.097, 5.936], [9.071, 6.394, 5.888], [5.006, 4.834, 10.462], [6.333, 4.364, 12.641], [9.815, 1.931, 7.621], [0.899, 1.515, 5.521], [6.552, 2.525, 14.583], [9.45, 4.824, 7.95], [9.256, 0.728, 8.56], [8.181, 7.773, 8.048], [7.981, 8.925, 5.682], [4.542, 2.633, 12.133], [10.514, 1.656, 12.214], [8.751, 1.072, 5.404], [5.783, 9.358, 13.861], [6.214, 8.269, 9.792], [1.103, 3.12, 10.0], [1.951, 9.432, 18.505], [7.289, 9.725, 21.852], [0.452, 7.648, 14.452], [9.039, 7.141, 20.753], [5.536, 1.889, 20.751], [3.788, 5.351, 18.113], [5.537, 7.138, 20.754], [5.61, 4.304, 18.305], [5.482, 8.047, 16.922], [2.004, 1.654, 14.162], [7.327, 5.415, 18.178], [9.284, 4.42, 18.365], [2.036, 0.52, 22.222], [0.866, 7.773, 16.693], [0.292, 5.732, 20.274], [2.015, 6.903, 18.683], [0.288, 9.728, 21.853], [2.037, 7.139, 20.758], [0.284, 0.482, 20.269], [6.98, 1.271, 16.605], [3.284, 9.342, 16.632], [3.786, 0.477, 20.267], [0.288, 4.475, 21.855], [7.289, 3.002, 20.463], [2.035, 3.326, 22.278], [5.505, 6.771, 18.624], [2.141, 2.991, 16.214], [9.798, 6.0, 16.07], [0.908, 0.858, 16.335], [9.039, 8.576, 22.28], [9.176, 1.692, 18.539], [5.537, 0.518, 22.223], [7.244, 10.644, 18.145], [0.289, 8.258, 20.463], [5.442, 1.663, 18.544], [9.051, 6.944, 18.589], [9.036, 0.518, 22.227], [3.725, 10.864, 18.157], [9.039, 1.89, 20.752], [3.788, 9.725, 21.851], [8.789, 8.037, 16.77], [2.037, 8.579, 22.281], [7.181, 9.173, 16.807], [3.564, 7.004, 16.937], [7.29, 0.475, 20.267], [3.787, 8.251, 20.465], [7.141, 6.733, 16.672], [3.952, 3.971, 16.54], [1.798, 4.474, 17.716], [5.723, 2.892, 16.754], [0.287, 3.01, 20.46], [2.76, 10.522, 14.961], [10.149, 3.019, 16.309], [7.289, 8.252, 20.464], [9.035, 5.768, 22.224], [10.767, 5.798, 18.022], [9.23, 9.65, 18.031], [7.473, 4.006, 16.653], [5.538, 3.326, 22.277], [3.784, 5.725, 20.271], [0.389, 10.763, 18.218], [2.051, 1.617, 18.615], [7.285, 5.726, 20.269], [3.787, 3.002, 20.464], [5.536, 5.767, 22.227], [3.786, 4.474, 21.854], [9.039, 3.326, 22.28], [2.035, 1.891, 20.749], [1.842, 6.477, 13.808], [5.538, 8.577, 22.278], [7.288, 4.474, 21.852], [2.037, 5.769, 22.234], [8.63, 10.08, 14.207], [3.67, 4.949, 12.75], [7.384, 1.182, 15.057], [1.332, 1.311, 12.8], [7.026, 10.276, 14.325], [4.221, 0.932, 12.232], [1.931, 4.149, 14.72], [10.15, 1.551, 15.611], [5.778, 9.042, 10.99], [8.992, 0.986, 14.882], [8.994, 4.388, 15.563], [8.609, 4.122, 13.867], [5.995, 8.738, 12.43], [5.351, 9.606, 18.295], [9.424, 3.011, 17.765], [4.49, 10.478, 13.803], [0.422, 9.525, 11.144]]}, "run_times": ["melt and quench of 2 cells with the learned potential PET-MAD, 64 runs (161 atoms): 1,880 to 5,848 s each on 4 vCPUs (AMD EPYC, Intel Xeon).", "r²SCAN relaxation, 127 runs (161 atoms): 128 to 845 s each on 16 vCPUs (AMD EPYC, Intel Xeon).", "HSE06 single point, 4 runs (161 atoms): 317 to 617 s each on 16 vCPUs (AMD EPYC)."]}